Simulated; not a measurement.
{"material": "amorphous SiO₂/largely crystalline HfO₂ with an oxide layer of 75% Ba and 25% Ga", "family": "dipole layers between amorphous silica and largely crystalline hafnia", "design": {"dopant": "Ba", "codopant": "Ga", "share": 25}, "added_cations_1e14_per_cm2": {"Ba": 5.44, "Ga": 1.81}, "method": "Learned potentials made this structure. NEP89 quenched the two films, and PET-MAD relaxed them, and then, with every mass set to 25 u, melted the middle of the stack at 5000 K, held it at 3200 K for 4.5 ps, cooled it to 1400 K in 9 ps and then to 100 K, and relaxed it. r²SCAN at 500 eV (PAW, Γ point, dipole correction) then relaxed it for up to 12 steps, towards 0.12 eV/Å. Atoms tagged 0 stayed where the potentials put them, and those tagged 2 moved as one body. The undoped stacks' and crystalline oxides' values were calculated beforehand in the DFT code, with the same PAW files. A threshold shift is the vacuum step of a blank, which is the same stack with a layer of HfO₂, less this stack's.", "check_against_measurements": "This method missed its check: for six elements, differences between mean shifts were 0.32 V off, where 0.25 was allowed and predicting no change gives 0.44. That supports a large change's direction, and not its size. The other quantities are unchecked. No measured shift was compared for Ba. No measured shift was compared for Ga.", "limits": "There is no silicon channel, gate metal or fixed charge, and the layer was put at the interface by hand. The potentials have no explicit long-range electrostatics. PET-MAD's energies favour large dipoles more than r²SCAN's do, so it probably exaggerates differences between layers. The slab's free faces can set its gap. The melt's height is fixed by an assumed volume for each oxide, which the added thickness mostly repeats.", "note": "This is one small glass. Its step scatters from glass to glass by 0.6 to 1.2 V, depending on the layer, so only the mean of many is a prediction. A state's shares are as the DFT code divides it among the atoms, and another division would give other shares.", "zero_of_the_shifts": "The blank only adds HfO₂ to HfO₂, which should shift nothing, yet its vacuum step lies 0.26 ± 0.05 V from that of the stack with no layer, for an unknown cause. So the zero of these shifts is unsure by about that much, and those from the blank were mostly more negative than the measured ones.", "threshold_shift_of_all_cells_V": {"mean": -0.986, "standard_error": 0.088, "cells": 128, "mean_from_the_stack_with_no_layer": -0.721}, "r2SCAN": {"vacuum_step_hafnia_less_silica_eV": -0.659, "slab_gap_eV": 4.352, "highest_filled_state_shares": {"Si": 0.0, "O": 0.95, "Hf": 0.04, "Ba": 0.0, "Ga": 0.0}, "lowest_empty_state_shares": {"Si": 0.05, "O": 0.59, "Hf": 0.04, "Ba": 0.28, "Ga": 0.05}, "threshold_shift_V": -1.253, "largest_force_left_eV_per_angstrom": 0.42, "dopants": {"Ba": {"effective_coordination_number": 5.11, "oxygen_bond_angstrom": 2.69, "share_of_its_oxygens_on_Si": 0.48, "share_of_its_oxygens_on_Hf": 0.52}, "Ga": {"effective_coordination_number": 3.93, "oxygen_bond_angstrom": 1.845, "share_of_its_oxygens_on_Si": 0.38, "share_of_its_oxygens_on_Hf": 0.5}}, "Si_O_Si_bridges": 45, "oxygens_on_one_Si": 7, "O_O_bonds": 0}, "structure_from_the_learned_potentials": {"cell_angstrom": [10.5, 10.5, 29.0], "elements": "Si Si O O O O Si Si O Si Si Si O O Si O O O O O Si Si Si O Si Si O O Si Si O Si O O O O O Si Si O O O O O O O O O O O Si O Si O O O Si O O O Si O O O O O O O O Si Si O O O O O O O O Hf Hf O Hf Hf O O Hf O O Hf Hf O O O Hf O O O O O O O Hf O O Hf Hf Hf Hf O O Hf Hf O O O Hf Hf O O O O O O Hf O O Hf Hf O O O O Hf O O Hf O O O Hf O Hf O O O Ba O O O O O Ba Ba Ba O O Ba Ga Ba Ga", "tags": "01010001011101111101010101100000111011110001101110110101101000011001101012222211222222211221121212121111111222211221222111212212121221111122111111111111111111111", "positions_angstrom": [[0.085, 1.847, 6.113], [1.099, 8.266, 9.178], [5.733, 1.923, 8.775], [1.644, 4.021, 11.314], [9.48, 2.924, 5.481], [9.494, 8.159, 6.053], [8.336, 3.964, 6.108], [0.733, 0.007, 11.405], [6.788, 7.422, 5.823], [3.259, 3.563, 11.273], [6.923, 1.933, 9.896], [2.263, 1.564, 13.332], [6.843, 3.628, 5.534], [1.787, 0.112, 12.649], [4.546, 8.069, 11.181], [2.692, 5.338, 14.445], [3.164, 7.67, 11.851], [9.83, 9.978, 11.998], [8.656, 5.58, 6.004], [5.206, 6.074, 13.924], [0.212, 9.227, 6.404], [0.226, 3.204, 11.07], [4.4, 2.756, 8.38], [9.47, 3.86, 11.969], [8.275, 7.118, 6.484], [8.761, 7.173, 9.608], [1.321, 9.4, 10.36], [4.267, 8.167, 5.041], [3.259, 9.254, 5.792], [3.869, 7.798, 8.16], [1.657, 8.867, 5.68], [5.261, 3.991, 5.795], [7.021, 4.904, 12.479], [8.262, 8.418, 10.523], [9.274, 9.153, 16.456], [4.216, 2.88, 5.17], [7.471, 9.618, 12.835], [6.174, 0.039, 12.417], [5.538, 5.609, 12.399], [3.63, 3.233, 9.727], [1.594, 2.156, 5.564], [10.28, 0.24, 5.917], [2.362, 7.375, 8.588], [4.637, 8.146, 9.545], [0.49, 1.587, 10.975], [8.092, 7.309, 8.105], [8.376, 1.566, 9.238], [3.276, 2.264, 12.234], [7.198, 3.442, 10.442], [3.715, 9.208, 7.362], [8.069, 4.508, 11.293], [10.427, 7.217, 9.635], [5.203, 6.975, 5.72], [9.156, 7.554, 12.93], [8.313, 3.641, 7.689], [5.02, 9.49, 11.916], [8.672, 8.777, 12.081], [0.012, 2.103, 7.714], [8.394, 5.77, 10.336], [4.516, 6.73, 7.16], [3.172, 1.799, 5.841], [5.078, 5.465, 5.095], [3.427, 1.845, 7.452], [4.33, 4.662, 11.8], [10.138, 3.645, 9.626], [3.462, 0.288, 5.284], [4.916, 3.97, 7.407], [5.834, 0.867, 13.759], [6.57, 0.98, 11.145], [9.313, 2.744, 8.582], [4.2, 5.142, 14.914], [0.502, 9.185, 8.022], [9.481, 6.027, 16.443], [4.427, 4.172, 22.146], [1.95, 2.417, 23.904], [4.76, 5.922, 23.958], [10.009, 2.415, 23.958], [1.951, 5.92, 23.904], [4.801, 3.632, 14.684], [9.531, 5.901, 18.595], [3.317, 9.419, 22.431], [7.199, 9.421, 23.902], [5.904, 7.668, 23.532], [0.653, 4.164, 23.533], [4.427, 0.67, 22.147], [1.899, 7.67, 21.945], [0.652, 7.666, 23.532], [3.11, 1.078, 14.624], [3.077, 2.46, 20.262], [0.655, 0.665, 23.533], [8.568, 9.418, 22.43], [8.264, 5.91, 20.295], [5.744, 5.904, 20.082], [9.679, 0.667, 22.146], [4.273, 2.494, 18.438], [7.15, 7.666, 21.945], [1.057, 7.952, 14.917], [1.95, 9.417, 23.904], [0.529, 9.399, 19.989], [7.201, 5.921, 23.905], [8.212, 4.209, 18.365], [9.384, 2.508, 16.444], [6.876, 4.166, 19.855], [5.531, 4.201, 18.281], [8.233, 0.644, 18.308], [1.678, 7.676, 19.795], [1.652, 4.144, 19.816], [3.316, 5.922, 22.431], [5.902, 0.668, 23.533], [4.759, 9.418, 23.957], [7.197, 2.417, 23.902], [4.239, 9.253, 18.281], [9.545, 9.459, 18.54], [10.01, 5.916, 23.955], [1.899, 4.169, 21.948], [8.224, 7.65, 18.391], [8.566, 2.415, 22.432], [8.567, 5.916, 22.43], [4.757, 2.422, 23.959], [8.296, 9.412, 20.302], [5.78, 2.233, 19.772], [0.522, 5.954, 20.022], [9.677, 4.164, 22.147], [8.308, 2.429, 20.277], [3.317, 2.421, 22.43], [7.149, 0.668, 21.946], [0.575, 2.368, 19.975], [5.902, 4.17, 23.534], [9.581, 2.362, 18.466], [7.147, 4.17, 21.948], [5.555, 7.525, 18.237], [1.9, 0.671, 21.946], [9.678, 7.667, 22.143], [6.862, 7.652, 19.836], [4.781, 9.376, 16.419], [3.243, 0.648, 18.344], [7.05, 0.665, 19.897], [3.055, 5.875, 20.211], [4.428, 7.67, 22.144], [10.009, 9.416, 23.957], [1.726, 0.636, 19.776], [0.29, 7.675, 18.124], [4.326, 5.884, 18.494], [5.804, 9.611, 19.572], [5.701, 6.938, 11.51], [2.945, 4.091, 18.175], [3.312, 8.794, 14.421], [0.303, 0.631, 18.178], [3.046, 9.358, 20.26], [5.225, 1.92, 16.74], [0.228, 4.175, 18.292], [2.998, 7.616, 18.235], [7.152, 3.885, 16.103], [9.763, 0.554, 14.875], [1.016, 6.515, 12.689], [4.563, 5.776, 16.361], [0.968, 2.38, 13.76], [6.876, 7.948, 16.025], [10.379, 7.649, 16.202], [0.984, 4.082, 15.862], [4.759, 1.776, 14.995]]}, "structure_after_r2SCAN": {"cell_angstrom": [10.5, 10.5, 29.0], "elements": "Si Si O O O O Si Si O Si Si Si O O Si O O O O O Si Si Si O Si Si O O Si Si O Si O O O O O Si Si O O O O O O O O O O O Si O Si O O O Si O O O Si O O O O O O O O Si Si O O O O O O O O Hf Hf O Hf Hf O O Hf O O Hf Hf O O O Hf O O O O O O O Hf O O Hf Hf Hf Hf O O Hf Hf O O O Hf Hf O O O O O O Hf O O Hf Hf O O O O Hf O O Hf O O O Hf O Hf O O O Ba O O O O O Ba Ba Ba O O Ba Ga Ba Ga", "tags": "01010001011101111101010101100000111011110001101110110101101000011001101012222211222222211221121212121111111222211221222111212212121221111122111111111111111111111", "positions_angstrom": [[0.085, 1.847, 6.113], [1.059, 8.194, 9.14], [5.733, 1.923, 8.775], [1.633, 4.053, 11.173], [9.48, 2.924, 5.481], [9.494, 8.159, 6.053], [8.336, 3.964, 6.108], [0.65, -0.07, 11.299], [6.788, 7.422, 5.823], [3.219, 3.621, 11.154], [6.944, 1.886, 9.855], [2.143, 1.598, 12.969], [6.843, 3.628, 5.534], [1.762, 0.06, 12.523], [4.543, 7.969, 11.107], [2.676, 5.083, 14.36], [3.175, 7.531, 11.775], [9.787, 9.937, 12.016], [8.656, 5.58, 6.004], [5.112, 6.064, 13.828], [0.212, 9.227, 6.404], [0.231, 3.063, 11.287], [4.4, 2.756, 8.38], [9.421, 3.885, 12.053], [8.275, 7.118, 6.484], [8.751, 7.11, 9.592], [1.254, 9.248, 10.374], [4.267, 8.167, 5.041], [3.259, 9.254, 5.792], [3.869, 7.798, 8.16], [1.657, 8.867, 5.68], [5.261, 3.991, 5.795], [7.003, 4.883, 12.458], [8.299, 8.357, 10.524], [9.351, 8.557, 16.294], [4.216, 2.88, 5.17], [7.374, 9.523, 12.775], [6.109, -0.067, 12.275], [5.531, 5.576, 12.325], [3.598, 3.316, 9.63], [1.594, 2.156, 5.564], [10.28, 0.24, 5.917], [2.362, 7.375, 8.588], [4.683, 8.097, 9.497], [0.458, 1.449, 10.768], [8.092, 7.309, 8.105], [8.349, 1.52, 9.136], [3.289, 2.234, 12.016], [7.191, 3.363, 10.475], [3.715, 9.208, 7.362], [8.071, 4.457, 11.281], [10.408, 7.112, 9.547], [5.203, 6.975, 5.72], [9.15, 7.554, 12.995], [8.313, 3.641, 7.689], [4.949, 9.414, 11.773], [8.637, 8.729, 12.085], [0.012, 2.103, 7.714], [8.347, 5.721, 10.304], [4.516, 6.73, 7.16], [3.172, 1.799, 5.841], [5.078, 5.465, 5.095], [3.427, 1.845, 7.452], [4.319, 4.671, 11.701], [10.034, 3.516, 9.79], [3.462, 0.288, 5.284], [4.916, 3.97, 7.407], [5.539, 0.7, 13.561], [6.592, 0.874, 11.058], [9.313, 2.744, 8.582], [4.219, 4.959, 14.747], [0.502, 9.185, 8.022], [9.796, 5.484, 16.166], [4.577, 3.559, 21.912], [2.101, 1.804, 23.67], [4.91, 5.309, 23.724], [10.16, 1.802, 23.725], [2.101, 5.306, 23.671], [4.914, 3.527, 14.318], [9.687, 5.306, 18.355], [3.467, 8.806, 22.197], [7.35, 8.807, 23.669], [6.055, 7.055, 23.299], [0.803, 3.551, 23.3], [4.577, 0.057, 21.913], [2.049, 7.056, 21.712], [0.802, 7.052, 23.298], [2.712, 1.409, 14.484], [3.214, 1.87, 20.025], [0.806, 0.052, 23.3], [8.718, 8.805, 22.197], [8.425, 5.283, 20.05], [5.906, 5.301, 19.881], [9.83, 0.053, 21.912], [4.372, 1.938, 18.2], [7.3, 7.052, 21.712], [1.218, 7.884, 14.83], [2.101, 8.804, 23.67], [0.673, 8.817, 19.785], [7.351, 5.308, 23.672], [8.347, 3.628, 18.078], [9.565, 1.912, 16.216], [7.035, 3.569, 19.606], [5.665, 3.624, 18.062], [8.378, 0.05, 18.084], [1.82, 7.086, 19.585], [1.788, 3.549, 19.596], [3.466, 5.308, 22.197], [6.052, 0.055, 23.3], [4.909, 8.805, 23.724], [7.347, 1.804, 23.669], [4.385, 8.649, 18.107], [9.675, 8.861, 18.352], [10.16, 5.303, 23.722], [2.05, 3.555, 21.714], [8.368, 7.014, 18.158], [8.716, 1.802, 22.198], [8.717, 5.303, 22.197], [4.907, 1.808, 23.725], [8.441, 8.796, 20.068], [5.935, 1.61, 19.455], [0.657, 5.365, 19.782], [9.827, 3.551, 21.913], [8.456, 1.844, 20.033], [3.467, 1.807, 22.197], [7.299, 0.054, 21.713], [0.717, 1.748, 19.728], [6.052, 3.556, 23.301], [9.728, 1.758, 18.237], [7.297, 3.557, 21.714], [5.693, 6.954, 18.061], [2.05, 0.057, 21.712], [9.828, 7.054, 21.91], [7.02, 7.046, 19.615], [4.933, 8.84, 16.251], [3.389, 0.056, 18.113], [7.191, 0.069, 19.677], [3.189, 5.269, 20.004], [4.578, 7.057, 21.91], [10.16, 8.803, 23.724], [1.878, 0.032, 19.54], [0.442, 7.115, 17.922], [4.473, 5.308, 18.318], [5.955, 9.023, 19.374], [5.744, 6.909, 11.454], [3.062, 3.529, 17.953], [3.482, 8.767, 14.228], [0.456, 0.008, 17.905], [3.194, 8.764, 20.031], [5.098, 1.567, 16.361], [0.363, 3.572, 18.078], [3.133, 7.026, 18.039], [7.268, 3.186, 15.842], [10.261, -0.152, 14.908], [1.007, 6.395, 12.621], [4.669, 5.339, 16.235], [0.775, 2.482, 12.941], [6.986, 7.41, 15.783], [10.579, 7.159, 16.016], [1.091, 3.557, 15.66], [4.548, 1.768, 14.67]]}, "run_times": ["melt and quench of 2 cells with the learned potential PET-MAD, 64 runs (161 atoms): 2,061 to 5,702 s each on 4 vCPUs (AMD EPYC, Intel Xeon).", "r²SCAN relaxation, 128 runs (161 atoms): 118 to 1,322 s each on 16 vCPUs (AMD EPYC, Intel Xeon).", "HSE06 single point, 4 runs (161 atoms): 533 to 965 s each on 16 vCPUs (AMD EPYC, Intel Xeon)."]}